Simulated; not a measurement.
{"formula": "ZnMnSn2O6", "space_group": "R3", "property": "lattice thermal conductivity", "of": {"temperature_K": 600}, "method": {"name": "the phonons' Boltzmann equation with three-phonon, four-phonon and isotope scattering but none by spins, and wave-like tunnelling between branches, on forces from r²SCAN+U", "program": "The DFT code, phono3py 4.13 and FourPhonon 1.3, with our own scripts for the force constants", "known_error": "In our test of r²SCAN near 300 K on 7 crystals with such strongly damped phonons, it was typically a factor of 1.4 from the measured value, and mostly too low. None of those was a metal or a magnet, or held hydrogen."}, "notes": ["The crystal is taken as perfectly ordered, and any mixing of its elements on one kind of site, as in a solid solution, would usually lower the conductivity, and greatly if their masses differ widely.", "The conductivity is a mean over directions, for the perfect lattice as it is at 0 K, whether or not that survives to this temperature.", "The force constants were fitted to the forces in 70 randomly displaced supercells, with Born charges found by perturbation theory with PBEsol+U, on the crystal as relaxed in that, with a U of 3.9 eV on Mn.", "The strongest bonds set the cubic forces' share, which says little of a loosely held atom.", "The carriers' medians are weighted by the heat that each mode carries, and that of the free path needn't be the product of the other two. These medians follow whichever modes still carry the heat, so more scattering can raise them.", "Branches are counted from the lowest at each wavevector.", "The phonons' mesh has 1,089 wavevectors, and a listed mode's share of the heat is that of all its equivalent wavevectors together. The modes nearest Γ also stand for the longer waves that the mesh misses, so their shares, and those of the lowest frequencies, depend on the mesh. The four-phonon rates are sampled at random, so the lifetime and share of a mode that is scattered mostly that way can be far off.", "Tunnelling between branches is in the conductivity, and is left out of the shares of the heat and of the medians.", "An element's sites are numbered in the order in which the structure lists them.", "The heat capacity and the diffusivity too are the vibrations' alone.", "Wavevectors q are in the reciprocal axes of the conventional cell.", "The values leave out spin–orbit coupling.", "The remaining notes are on the crystal's structure and ground state.", "In our tests on oxides of divalent Mn or Ni, the gap in r²SCAN with a U was mostly too narrow, by up to 1.8 eV.", "r²SCAN+U can choose the wrong magnetic order, or give one to a crystal that really has none."], "caution": "Some of these results are doubtful; see the notes after them.", "values": {"conductivity_W_per_m_K": 3.1, "conductivity_by_axis_W_per_m_K": {"a": 3.4, "b": 3.4, "c": 2.5}, "isotopically_pure_conductivity_W_per_m_K": 3.1, "conductivity_in_100_nm_grains_W_per_m_K": 2.4, "conductivity_by_axis_within_one_100_nm_grain_W_per_m_K": {"a": 2.7, "b": 2.7, "c": 2.0}, "frequency_below_which_heat_is_carried_in_100_nm_grains_cm-1": {"50%": 73, "90%": 214}, "percent_of_heat_by_the_lowest_three_branches_in_100_nm_grains": 79, "lattice_thermal_diffusivity_mm2_per_s": 0.93, "isochoric_heat_capacity_MJ_per_m3_K": 3.29, "heat_carriers": {"median_free_path_nm": 21, "median_speed_km_per_s": 3.1, "median_lifetime_ps": 4.9, "percent_of_heat_capacity_that_carries_half_the_heat": 0.58}, "frequency_below_which_heat_is_carried_cm-1": {"50%": 60, "90%": 182}, "percent_of_heat_by_frequency_cm-1": {"0 to 50": 40, "50 to 100": 42, "100 to 150": 6, "150 to 200": 4, "200 to 250": 3, "250 to 300": 1, "300 to 350": 1, "over 350": 4}, "percent_of_heat_by_branch": {"1": 17, "2": 45, "3": 22, "4": 1, "5": 1, "6": 2, "7 to 30": 12}, "modes_that_carry_the_most_heat": [{"branch": 3, "at": "q = (1/11, 0, 0)", "equivalent_wavevectors": 6, "frequency_cm-1": 44, "speed_km_per_s": 6.7, "lifetime_ps": 13, "percent_of_heat": 6.9}, {"branch": 2, "at": "q = (1/11, 0, 0)", "equivalent_wavevectors": 6, "frequency_cm-1": 23, "speed_km_per_s": 3.5, "lifetime_ps": 43, "percent_of_heat": 6.4}, {"branch": 2, "at": "q = (0, 1/11, 1/3)", "equivalent_wavevectors": 6, "frequency_cm-1": 35, "speed_km_per_s": 3.4, "lifetime_ps": 31, "percent_of_heat": 4.6}, {"branch": 2, "at": "q = (1/11, 0, 1/3)", "equivalent_wavevectors": 6, "frequency_cm-1": 35, "speed_km_per_s": 3.4, "lifetime_ps": 31, "percent_of_heat": 4.4}, {"branch": 3, "at": "q = (0, 0, 1/3)", "equivalent_wavevectors": 2, "frequency_cm-1": 44, "speed_km_per_s": 5.5, "lifetime_ps": 15, "percent_of_heat": 2.6}, {"branch": 3, "at": "q = (1/11, 0, 1/3)", "equivalent_wavevectors": 6, "frequency_cm-1": 58, "speed_km_per_s": 5.7, "lifetime_ps": 5.2, "percent_of_heat": 2.1}, {"branch": 2, "at": "q = (1/11, 1/11, 0)", "equivalent_wavevectors": 6, "frequency_cm-1": 39, "speed_km_per_s": 3.3, "lifetime_ps": 17, "percent_of_heat": 2.0}, {"branch": 3, "at": "q = (1/11, 1/11, 0)", "equivalent_wavevectors": 6, "frequency_cm-1": 76, "speed_km_per_s": 6.2, "lifetime_ps": 4.2, "percent_of_heat": 1.6}], "heat_capacity_weighted_anharmonic_linewidth_percent_of_frequency": 5.0, "cubic_forces_at_classical_thermal_displacements_percent_of_harmonic": 21, "four_phonon_percent_of_heat_carrying_phonons_scattering": 18, "tunnelling_percent_of_conductivity": 17}, "structure": {"cell": {"a": 5.34, "c": 14.278}, "sites": [["Zn", "3a", 0, 0, 0], ["Mn", "3a", 0, 0, 0.2718], ["Sn", "3a", 0, 0, 0.4848], ["Sn", "3a", 0, 0, 0.786], ["O", "9b", 0.0058, 0.6978, 0.3885], ["O", "9b", 0.0453, 0.3595, 0.5493]], "relaxed_in": "r²SCAN+U (U = 1.7 eV on Mn)", "starting_structure": "a calculated one, made by putting other elements into a structure from the Materials Project or the Crystallography Open Database and relaxing it with the learned potential PET-OMat"}, "ground_state": {"method": "r²SCAN+U", "program": "dft", "energy_above_hull_meV_per_atom": 33, "magnetic_order": "antiferromagnetic"}, "notes_on_the_results": {"notes": ["The forces are those of the antiferromagnetic state that was calculated, at 0 K. Its spins then have less symmetry than the crystal, so the fit averages the force constants over their domains, and misses the harmonic forces by 0.5%. Heat that the spins carry is left out, and so is their scattering of phonons. That scattering would lower the lattice's part, above all where the spins are disordered. In our test at 300 K, MnF₂, MnO and MnTe, and NiO and Fe₂O₃ with a U, came out at 0.7 to 1.4 times their measured conductivities, but Cr₂O₃ at 3.4 times.", "The conductivity would be 18% higher without four-phonon scattering, and unchanged in the relaxation-time approximation.", "Our own correction for the longest sound waves, which phono3py's mesh samples poorly, gives 11% of the conductivity.", "The grains' walls are taken to scatter every phonon. The conductivity in grains includes 0.52 W/(m K) of tunnelling, which was calculated again with the walls' scattering added to the modes' widths. The values by axis within one grain include tunnelling.", "Tunnelling isn't calculated again for the mean values without four-phonon scattering and with one isotope of each element, but is held at 0.52 W/(m K).", "By the fitted force constants, the lowest optical mode at Γ is 123 cm⁻¹, moving the atoms mostly along c, with 51% of its kinetic energy on Zn, 32% on Sn (21% on Sn1 and 10% on Sn2) and 13% on Mn; and the lowest mode of the waves that double the cell, at q = (0, 0, 3/2), is 64 cm⁻¹, moving the atoms mostly perpendicular to c, with 65% of its kinetic energy on Sn (33% on Sn1 and 33% on Sn2), 20% on O (10% on O2) and 11% on Zn. A mode can be low because its atoms are heavy, so these shares needn't show which atom is held most loosely.", "At 600 K its phonons are strongly damped. Heat then also shifts their frequencies, which is left out, and can change the value by a third or more.", "A separate calculation of its harmonic spectrum, by frozen waves, found no imaginary mode at its own wavevectors."]}, "run_times": {"this_property": ["Drawing of randomly displaced supercells: 2 s on 4 vCPUs (AMD EPYC).", "r²SCAN+U single point, 74 runs (spin-polarised): from 17 s (60 atoms, 9 k-points) to 94 s (100 atoms, 18 k-points) on 16 vCPUs, summing to 47 min.", "PBEsol+U single point (20 atoms, 36 k-points, spin-polarised): 18 s on 4 vCPUs (AMD EPYC).", "PBEsol+U single point, 2 runs (20 atoms, spin-polarised): 34 s (168 k-points) and 69 s (192 k-points) on 16 vCPUs (AMD EPYC).", "PBEsol+U relaxation (20 atoms, 80 k-points, spin-polarised, 5 steps): 30 s on 16 vCPUs (AMD EPYC).", "PBEsol+U single point with band energies, 2 runs (20 atoms, 168 k-points, spin-polarised): 33 s (bands at 14 k-points) and 82 s (bands at 275 k-points) on 16 vCPUs (AMD EPYC).", "PBEsol+U DFPT permittivity and Born charges with their ground state (20 atoms, 96 k-points, further k-points of its own for the field's response, spin-polarised): 3.2 min on 16 vCPUs (AMD EPYC).", "phono3py and FourPhonon, phonon Boltzmann transport with three-phonon scattering and randomly sampled four-phonon processes, after a fit of force constants to given forces (10 atoms, 1,089 three-phonon q-points): 4.2 min on 16 vCPUs (AMD EPYC).", "Together these used 16 vCPU-hours."]}}